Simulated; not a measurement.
{"property": "formation energy and charge levels of a defect in a 2D semiconductor or insulator", "host": "monolayer ZrS₂ (1T)", "formula": "ZrS2", "defect": "W on a site of Zr", "symbol": "W_Zr", "series": ["Atoms on a site of Zr, in monolayer ZrS₂, with what is put in changing", "Monolayers with W on the site of a cation, with the host changing"], "method": "Plane-wave PAW DFT in our DFT code, on a free-standing monolayer that repeats only in its plane, with no symmetry and no vibrations. r²SCAN+rVV10 made 62 rough relaxations in a cell of 36 sites at one k-point, from different sites, remade bonds, random moves and net spins, and from the lowest neutral shapes among 120 relaxations in the learned potential PET-MAD and in another. r²SCAN+rVV10 relaxed the lowest few at each charge in the main cell of 108 sites at Γ, and HSE06, which has no dispersion here, relaxed the lowest few of those, and each charge's shape at the next. r²SCAN+rVV10 also tried HSE06's lowest. rev-vdW-DF2 relaxed only r²SCAN+rVV10's lowest, or failing that HSE06's. Each of these three functionals has its own lattice, which is held. Forces were brought under 0.025 eV/Å. The charges from −2 to +2 were tried. The screened hybrid is a single point on HSE06's structure. It is r²SCAN with a share of exact exchange that follows the sheet's calculated screening, from 9% at short range to 100% at long range. Spin–orbit coupling is only in the values that name it, which are single points with any moment along the normal. Each listed charge's lowest state in the main cell was tested by our DFT code's search for lower electronic states. A charged cell is corrected to a lone defect by our own form of the dielectric-slab correction (after Komsa and others, Phys. Rev. X 4, 031044), with r²SCAN+rVV10's static polarisabilities and the far atoms' potentials.", "lab_check_and_known_error": "This kind missed its lab check for levels, sites and ionisation energies, and passed it for the type of doping. The levels were measured by tunnelling in Mo and W dichalcogenides on substrates, while these sheets are free, and are themselves uncertain by 0.1 to 0.35 eV. With spin–orbit shifts added, HSE06's one-electron levels missed 21 measured depths by 0.30 eV on average (14% of the gap, against a mark of 10%), mostly by being shallower, and ordered 87% of clearly different pairs rightly. Its charge transition levels missed 12 by 0.29 eV (15%), the screened hybrid's by 0.27 (14%), and both ordered only 55% rightly. HSE06 had the measured type of doping in 24 of 26 cases, and the site, shape or spin in 10 of 14, some of them measured on thicker crystals, and two hosts' ionisation energies missed by 3% on average. Before doubtful measurements were set aside those were 25 of 29, 10 of 15 and, for three hosts, 6%. No formation energy was checked against a measurement. In r²SCAN+rVV10, and mostly in Mo and W dichalcogenides, a cell about twice as large moved formation energies and levels by 0.02 eV on average (under 1% of the mean energy or gap), though a shallow carrier's can move by 0.2. In that functional VASP repeated 49 formation energies to 0.02 eV on average (0.7% of their mean size), and 99 levels to under 0.01 eV (0.3% of the gap). In 59 cases from across this kind, a search with three times the starts found an HSE06 state that was over 0.1 eV lower (4% of a typical gap) at 10 of 195 charges, by up to 0.85 eV, though at none in a Mo or W dichalcogenide.", "definitions": "A defect counts as named while its guests stay near their sites and no other atom leaves its own by most of a bond. Other defects of the same atoms, such as swaps, weren't searched in full. Charge transition levels are thermodynamic, between the lowest shapes and spins found at each charge, and include the weakly screened energy of charging a sheet in vacuum. Of the band gaps, only the screened hybrid's and G₀W₀'s have that energy too, so a level just beyond another method's edge (a negative depth) can be inside a free sheet's gap. The screened hybrid's depths can be a few tenths of an eV too large, as its gap is mostly wider than G₀W₀'s and lacks spin–orbit coupling. A substrate or a dielectric would narrow the gap, and make donors and acceptors shallower. A carrier spreads over the cell if its mean weight on the outer half of the atoms is over 60% of that on all. A charge that is only such a carrier isn't counted, and a method that doesn't hold a charge has no value for its levels. A defect that is positive at mid-gap acts as a donor, and one that is negative as an acceptor, while a neutral one may still be a deep trap. There two charges are given where a level lies within 0.1 eV, and a neutral defect's spread carrier counts as given up. The screening length is 2π times the in-plane polarisability. One-electron levels are Kohn–Sham eigenvalues above that method's valence band, aligned by the far atoms with no charge correction. They're among the ten bands on either side of the last filled one, less those that spread over the cell. Without spin or spin–orbit coupling each holds two electrons. HSE06's solid reservoirs have r²SCAN+rVV10's cells, which are scaled to its own minimum unless they hold layers, chains or molecules. In a limit that is rich in one of the host's elements, the monolayer sets the other's, and no further compound is considered. A method in which the monolayer is unstable against its elements has no such limits. Heights count from the bent sheet, and nearest atoms are in Å from the defect's middle, with z along the normal. Moments are Hirshfeld's. A small v is a vacancy.", "notes": ["W_Zr(+1) has its W 0.00 Å from the site in r²SCAN+rVV10, from which rev-vdW-DF2 starts, against HSE06's 0.21.", "At the charge -2, HSE06 didn't hold a further electron at the defect."], "host_values": {"lattice_constants_Å": {"HSE06": [3.678], "r²SCAN+rVV10": [3.678], "rev-vdW-DF2": [3.664]}, "bonds_in_HSE06_Å": {"Zr–S": [2.56]}, "band_gap_eV": {"HSE06": 2.05, "screened hybrid": 2.86, "r²SCAN+rVV10": 1.54, "rev-vdW-DF2": 1.14, "r²SCAN+rVV10 with spin–orbit coupling": 1.49, "G₀W₀ from r²SCAN, on HSE06's structure": 2.77}, "valence_band_from_the_vacuum_eV": {"HSE06": -7.11, "screened hybrid": -7.51, "r²SCAN+rVV10": -6.8, "rev-vdW-DF2": -6.59, "r²SCAN+rVV10 with spin–orbit coupling": -6.76}, "static_screening_length_in_r²SCAN+rVV10_Å": 122.3, "carriers_trapped_by_the_perfect_sheet": {"about": "In the same cells and methods, the sheet with no defect was searched for a pair of holes or of electrons that traps itself, from joined atoms and broken bonds, and in HSE06 for a single carrier, from a few distortions. A positive depth means that they are lower trapped than in the band, and a negative one that the state is metastable. No barrier to trapping was calculated, and none of this was checked against a measurement.", "states": [{"carriers": "two holes", "structure_in_HSE06": "Of the host's atoms, these have drawn together: S–S from 3.68 to 2.08 Å. Of the host's atoms, these have drawn apart: S–Zr from 2.56 to 3.67 Å (×2). The sheet bends by 0.3 Å across the cell.", "transition": "(+2/0)", "above_the_valence_band_eV": {"HSE06": -0.04, "screened hybrid": 0.24, "r²SCAN+rVV10": -0.44}}]}, "formation_energy_eV_per_formula_unit": {"HSE06": -5.29, "r²SCAN+rVV10": -5.19, "rev-vdW-DF2": -4.7}}, "formation_energy_when_neutral_eV": {"from bcc W and hcp Zr": {"HSE06": 4.5, "r²SCAN+rVV10": 4.57, "rev-vdW-DF2": 4.19}, "on the two limits": "They are lower bounds, since a guest's own compounds with the host's elements may form first, which can raise them by several eV.", "Zr-rich, with W from bcc W": {"HSE06": 4.5, "r²SCAN+rVV10": 4.57, "rev-vdW-DF2": 4.19}, "S-rich, with W from bcc W": {"HSE06": -0.79, "r²SCAN+rVV10": -0.62, "rev-vdW-DF2": -0.5}}, "charge_with_the_Fermi_level_at_mid_gap": {"HSE06": "+1 or 0", "screened hybrid": "0", "r²SCAN+rVV10": "+1 or 0", "rev-vdW-DF2": "+1 or 0"}, "charges_stable_within_the_gap": {"HSE06": [2, 1, 0, -1], "screened hybrid": [2, 1, 0, -1]}, "charge_transition_levels": [{"transition": "(+2/+1)", "from_the_vacuum_eV": {"HSE06": -6.62, "screened hybrid": -6.63, "r²SCAN+rVV10": -6.51, "rev-vdW-DF2": -6.4, "r²SCAN+rVV10 with spin–orbit coupling": -6.53}, "above_the_valence_band_eV": {"HSE06": 0.48, "screened hybrid": 0.88, "r²SCAN+rVV10": 0.29, "rev-vdW-DF2": 0.2, "r²SCAN+rVV10 with spin–orbit coupling": 0.23}, "below_the_conduction_band_eV": {"HSE06": 1.57, "screened hybrid": 1.98, "r²SCAN+rVV10": 1.25, "rev-vdW-DF2": 0.94, "r²SCAN+rVV10 with spin–orbit coupling": 1.26}}, {"transition": "(+1/0)", "from_the_vacuum_eV": {"HSE06": -6.18, "screened hybrid": -6.19, "r²SCAN+rVV10": -6.08, "rev-vdW-DF2": -6.02, "r²SCAN+rVV10 with spin–orbit coupling": -6.07}, "above_the_valence_band_eV": {"HSE06": 0.93, "screened hybrid": 1.31, "r²SCAN+rVV10": 0.72, "rev-vdW-DF2": 0.57, "r²SCAN+rVV10 with spin–orbit coupling": 0.68}, "below_the_conduction_band_eV": {"HSE06": 1.12, "screened hybrid": 1.54, "r²SCAN+rVV10": 0.81, "rev-vdW-DF2": 0.57, "r²SCAN+rVV10 with spin–orbit coupling": 0.81}}, {"transition": "(0/-1)", "from_the_vacuum_eV": {"HSE06": -5.63, "screened hybrid": -5.66, "r²SCAN+rVV10": -5.61, "rev-vdW-DF2": -5.63, "r²SCAN+rVV10 with spin–orbit coupling": -5.6}, "above_the_valence_band_eV": {"HSE06": 1.48, "screened hybrid": 1.85, "r²SCAN+rVV10": 1.19, "rev-vdW-DF2": 0.96, "r²SCAN+rVV10 with spin–orbit coupling": 1.16}, "below_the_conduction_band_eV": {"HSE06": 0.57, "screened hybrid": 1.01, "r²SCAN+rVV10": 0.35, "rev-vdW-DF2": 0.18, "r²SCAN+rVV10 with spin–orbit coupling": 0.33}}], "agreement_of_the_methods": "HSE06, r²SCAN+rVV10 and rev-vdW-DF2 agree on the sign of the formation energy from the elements, and span 0.38 eV, or 8% of the largest. HSE06, screened hybrid, r²SCAN+rVV10 and rev-vdW-DF2 agree on its charge at mid-gap, though a level lies close to there. From the vacuum, the 4 functionals' (+2/+1) levels span 0.23 eV, or 11% of HSE06's gap. From the vacuum, the 4 functionals' (+1/0) levels span 0.17 eV, or 8% of HSE06's gap. From the vacuum, the 4 functionals' (0/-1) levels span 0.05 eV, or 2% of HSE06's gap.", "states": [{"charge": 2, "method": "HSE06", "net_spin_μB": 0, "structure": "One W lies 0.39 Å along the normal from a site of Zr, with 6 S at 2.27 (×3), 2.54 (×2) and 2.57 Å and 6 Zr at 3.76 (×4) and 3.78 (×2) Å.", "Bader_charges_e": ["W +2.03"], "one_electron_levels_in_the_gap_eV": {"HSE06": ["1.64 (×3): empty, 42% on S, 40% on W, 19% on Zr"], "r²SCAN+rVV10 with spin–orbit coupling": ["0.96 (×2): empty", "1.01 (×2): empty", "1.23 (×2): empty"]}, "charge_correction_eV": 1.76, "nearest_atoms": ["W 0.00 0.00 -0.34", "S 0.00 -1.99 -1.41", "S -1.73 1.02 -1.39", "S 1.73 1.02 -1.39", "S -1.64 -0.93 1.36", "S 1.64 -0.93 1.36", "S 0.00 1.92 1.37", "Zr -1.81 3.28 0.18", "Zr 1.81 3.28 0.18", "Zr 3.74 -0.04 0.17", "Zr -3.73 -0.04 0.17", "Zr 1.93 -3.19 0.17", "Zr -1.92 -3.19 0.17"]}, {"charge": 1, "method": "HSE06", "net_spin_μB": 1, "structure": "One W lies 0.16 Å along the normal and 0.14 Å sideways from a site of Zr, with 6 S at 2.26, 2.45 (×4) and 2.58 Å and 6 Zr at 3.63 (×2), 3.65 (×2) and 3.78 (×2) Å.", "largest_moments_μB": ["W 0.73", "S 0.05", "S 0.05"], "Bader_charges_e": ["W +1.91"], "one_electron_levels_in_the_gap_eV": {"HSE06": ["0.43: up, filled, 46% on S, 44% on W, 10% on Zr", "1.67: up, empty, 40% on S, 38% on W, 22% on Zr", "1.71: up, empty, 40% on S, 40% on W, 19% on Zr", "1.86: down, empty, 39% on S, 35% on Zr, 25% on W", "1.92: down, empty, 40% on S, 33% on Zr, 28% on W"], "r²SCAN+rVV10 with spin–orbit coupling": ["0.54: filled", "0.96: empty", "1.08: empty", "1.18: empty", "1.31: empty", "1.41: empty"]}, "charge_correction_eV": 0.44, "nearest_atoms": ["W 0.00 0.00 -0.13", "S 1.61 0.93 -1.40", "S -1.82 -1.05 1.37", "S -0.13 1.89 1.42", "S 1.57 -1.06 1.42", "S -0.13 -2.08 -1.41", "S -1.86 0.92 -1.41", "Zr 3.62 -0.12 0.17", "Zr 1.70 3.20 0.17", "Zr 1.70 -3.23 0.00", "Zr -1.96 -3.22 0.04", "Zr -3.77 -0.09 0.04", "Zr -1.95 3.09 0.00"]}, {"charge": 0, "method": "HSE06", "net_spin_μB": 2, "structure": "One W lies on a site of Zr, with 6 S at 2.45 (×4) and 2.51 (×2) Å and 6 Zr at 3.61 (×4) and 3.67 (×2) Å.", "largest_moments_μB": ["W 1.36", "S 0.08", "S 0.08"], "Bader_charges_e": ["W +1.74"], "one_electron_levels_in_the_gap_eV": {"HSE06": ["0.58: up, filled, 47% on W, 41% on S, 12% on Zr", "0.63: up, filled, 45% on W, 44% on S, 11% on Zr", "1.75: up, empty, 38% on S, 36% on W, 25% on Zr", "1.99: down, empty, 50% on Zr, 39% on S, 10% on W"], "r²SCAN+rVV10 with spin–orbit coupling": ["0.64: filled", "0.72: filled", "1.14: empty", "1.42: empty"]}, "nearest_atoms": ["W 0.00 0.00 0.00", "S 0.00 -2.01 -1.40", "S 1.74 1.01 -1.40", "S -1.74 -1.00 1.40", "S -0.01 2.01 1.40", "S -1.75 1.02 -1.48", "S 1.75 -1.01 1.48", "Zr 1.81 -3.12 0.07", "Zr -1.81 3.13 -0.06", "Zr -3.61 0.01 -0.06", "Zr 3.61 0.00 0.07", "Zr 1.83 3.18 0.01", "Zr -1.84 -3.17 0.00"]}, {"charge": -1, "method": "HSE06", "net_spin_μB": 3, "structure": "One W lies on a site of Zr, with 6 S at 2.51 Å and 6 Zr at 3.57 Å.", "largest_moments_μB": ["W 1.92", "S 0.09", "S 0.09", "S 0.08", "S 0.08", "S 0.08", "S 0.08"], "Bader_charges_e": ["W +1.54"], "one_electron_levels_in_the_gap_eV": {"HSE06": ["0.84 (×3): up, filled, 46% on W, 40% on S, 14% on Zr"], "r²SCAN+rVV10 with spin–orbit coupling": ["0.77: filled", "0.82: filled", "0.88: filled"]}, "charge_correction_eV": 0.44, "nearest_atoms": ["W 0.00 0.00 0.00", "S -1.77 1.03 -1.45", "S 1.77 1.03 -1.45", "S 0.00 -2.04 -1.46", "S 1.77 -1.02 1.46", "S 0.00 2.05 1.46", "S -1.77 -1.02 1.46", "Zr 1.78 -3.09 0.00", "Zr -1.79 -3.09 0.00", "Zr 3.57 0.00 0.01", "Zr -1.79 3.10 0.00", "Zr 1.78 3.10 0.00", "Zr -3.58 0.00 0.00"]}], "run_times": ["r²SCAN+rVV10 single point in our DFT code (36 atoms): 11 s on 4 vCPUs (AMD EPYC).", "r²SCAN+rVV10 rough relaxations of the search, up to eight in turn, in our DFT code, 17 runs (36 atoms): 35 to 785 s each on 4 vCPUs (AMD EPYC, Intel Xeon).", "relaxations with a learned potential, and not DFT (36 atoms): 9 s on one shared H100.", "relaxations with the learned potential PET-MAD, and not DFT (36 atoms): 109 s on 16 vCPUs (AMD EPYC).", "r²SCAN+rVV10 single point in our DFT code, 6 runs (108 atoms): 29 to 101 s each on 16 vCPUs (AMD EPYC, Intel Xeon).", "r²SCAN+rVV10 relaxation in our DFT code, 10 runs (108 atoms): 60 to 367 s each on 16 vCPUs (AMD EPYC, Intel Xeon).", "HSE06 single point in our DFT code (108 atoms): 15 s on one H200.", "HSE06 relaxation in our DFT code, 6 runs (108 atoms): 12 to 38 s each on one H200.", "HSE06 relaxation in our DFT code, 3 runs (108 atoms): 380 to 922 s each on 16 vCPUs (AMD EPYC, Intel Xeon).", "HSE06 search for a lower electronic state in our DFT code, 4 runs (108 atoms): 25 to 44 s each on one H200.", "r²SCAN+rVV10 search for a lower electronic state in our DFT code, 4 runs (108 atoms): 197 to 405 s each on 16 vCPUs (Intel Xeon).", "screened hybrid single point in our DFT code (108 atoms): 24 s on one H100.", "screened hybrid single point with a search for a lower electronic state in our DFT code, 4 runs (108 atoms): 36 to 105 s each on one H200.", "rev-vdW-DF2 single point in our DFT code (108 atoms): 21 s on 16 vCPUs (AMD EPYC).", "rev-vdW-DF2 relaxation with a search for a lower electronic state in our DFT code, 4 runs (108 atoms): 102 to 268 s each on 16 vCPUs (AMD EPYC, Intel Xeon).", "r²SCAN+rVV10 spin–orbit single point in our DFT code (108 atoms): 16 s on one H200.", "r²SCAN+rVV10 spin–orbit single point with a search for a lower electronic state in our DFT code, 4 runs (108 atoms): 15 to 32 s each on one H200."]}